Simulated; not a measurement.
{"formula": "Sc4GaCBi", "space_group": "Cmcm", "property": "plasma frequency and Fermi velocity", "method": {"name": "r²SCAN", "program": "The DFT code and BoltzTraP2 26.3.1", "known_error": "In our tests on 28 metals, its plasma frequencies missed the measured ones by 13% in the median and were mostly too high, most of all in the magnets Fe and FeSn, at 1.7 and 2.6 times the measured."}, "notes": ["BoltzTraP2 interpolated the bands from 808 irreducible k-points. The sums over the Fermi surface are at 300 K, without spin–orbit coupling. The plasma frequency is Drude's, unscreened. All electrons are taken to have one mean free path λ, which isn't calculated. Correlations that make electrons heavier are left out."], "caution": "Some of these results are doubtful; see the notes after them.", "structure": {"cell": {"a": 6.258, "b": 14.741, "c": 6.267}, "sites": [["Sc", "4c", 0, 0.0878, 0.25], ["Sc", "4c", 0, 0.4007, 0.25], ["Sc", "8d", 0.25, 0.25, 0], ["Ga", "4c", 0, 0.886, 0.25], ["C", "4c", 0, 0.2476, 0.25], ["Bi", "4c", 0, 0.6026, 0.25]], "relaxed_in": "r²SCAN", "starting_structure": "a calculated one from the Alexandria database"}, "values": {"plasma_frequency_eV": 1.03, "rms_fermi_velocity_1e5_m_per_s": 3.09, "resistivity_times_mean_free_path_1e-16_ohm_m2": 154, "lowest_plasma_frequency_eV": 0.79, "highest_plasma_frequency_eV": 1.37, "resistivity_times_mean_free_path_along_best_axis_1e-16_ohm_m2": 99.4, "resistivity_times_mean_free_path_along_worst_axis_1e-16_ohm_m2": 222}, "ground_state": {"method": "r²SCAN", "program": "dft", "energy_above_hull_meV_per_atom": 36, "magnetic_order": "none"}, "notes_on_the_results": {"notes": ["The plasma frequency is 1.37 eV along b, 0.84 along a and 0.79 along c, with a root mean square of 1.03. On their own k-mesh, these sums have 0.089 states per eV and atom at the Fermi level.", "The resistivity times λ is 99.4 × 10⁻¹⁶ Ω m² along b, 203 along a and 222 along c, with a harmonic mean of 154.", "In this method it has few carriers, whose number rests on a slight overlap of the bands, so these figures are only rough."]}, "run_times": {"this_property": ["r²SCAN single point with band energies, 7 runs (14 atoms, 160 k-points): from 12 s (bands at 62 k-points) to 41 s (bands at 808 k-points) on 16 vCPUs (AMD EPYC), summing to 3.0 min.", "BoltzTraP2, band interpolation and Boltzmann transport, 4 runs (14 atoms, 7 bands): from 2 s (62 irreducible k-points) to 4 s (808 irreducible k-points) on 4 vCPUs (Intel Xeon), summing to 11 s.", "Together these used 49 vCPU-minutes."]}}